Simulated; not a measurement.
{"formula": "Ti5AgSn3", "space_group": "P6_3/mcm", "property": "magnetic ordering temperature, exchange couplings and magnons", "method": {"name": "r²SCAN linear response, with a classical Monte Carlo", "program": "The DFT code and UppASD 6.0.2"}, "notes": ["The spins are turned slightly, with all the electrons free to relax, and the energy is mapped on E = −Σ J e·e over pairs of unit vectors, so a positive J favours parallel spins.", "The response is on a k-mesh of 324 points, with 192 empty bands and a smearing of 0.1 eV.", "The Curie–Weiss temperature is much rougher than an ordering temperature, and can have the wrong sign where couplings compete.", "A coupling's neighbours are the number of such pairs that an atom of its first site has, on average.", "An element's sites are numbered as they come in the structure.", "The values leave out spin–orbit coupling.", "The remaining notes are on the crystal's structure and ground state.", "r²SCAN can give a metal moments that are too large, or that the real one lacks, and can choose the wrong order."], "caution": "Some of these results are doubtful; see the notes after them.", "values": {"curie_temperature_K": 79, "mean_field_temperature_K": 173, "curie_weiss_temperature_K": 173, "model_keeps_the_order": true, "magnon_bandwidth_meV": 208, "mean_spins_with_what_they_induce_μB": {"Ti1": 1.09}, "chief_couplings": [{"pair": "Ti1–Ti1", "distance_Å": 2.82, "neighbours": 2, "J_meV": 23.6}, {"pair": "Ti1–Ti1", "distance_Å": 4.77, "neighbours": 3, "J_meV": 2.7}, {"pair": "Ti1–Ti1", "distance_Å": 5.63, "neighbours": 2, "J_meV": -8.9}, {"pair": "Ti1–Ti1", "distance_Å": 7.38, "neighbours": 6, "J_meV": 0.35}, {"pair": "Ti1–Ti1", "distance_Å": 10.0, "neighbours": 12, "J_meV": 0.4}]}, "structure": {"cell": {"a": 8.264, "c": 5.633}, "sites": [["Ti", "4d", "1/3", "2/3", 0], ["Ti", "6g", 0.289, 0, 0.25], ["Ag", "2b", 0, 0, 0], ["Sn", "6g", 0.6256, 0, 0.25]], "relaxed_in": "r²SCAN", "starting_structure": "a calculated one from the Materials Project"}, "ground_state": {"method": "r²SCAN", "program": "dft", "energy_above_hull_meV_per_atom": 19, "magnetic_order": "ferromagnetic", "kind_of_order_is_decided_in_this_method": false}, "notes_on_the_results": {"notes": ["In this calculation it is a metal. The moment on Ti2 (0.17 μB) counts as induced, and not as a spin.", "All of one atom's couplings add up to: Ti1 +44.7 meV. The model fades them out between 7 and 14 Å, and each sum is of the faded ones, though the chief couplings are given whole.", "In the model this order is stable against every small turn, so no spiral, canting or other order lies lower.", "Moments this small change their size as they turn, which the model leaves out, so the temperatures may be wrong by a factor of two or more.", "The magnons are from linear spin-wave theory without anisotropy, and the stiffness D of ħω = Dq² is 160 meV Å², the geometric mean of three principal values that run from 71 to 240. That is an exchange stiffness A of 0.84 pJ/m. But the long waves depend too much on distant couplings for that to be given as a value. The higher magnons would be broadened by the electrons' spin flips. The model holds these small moments at a fixed size, so its magnons may be far off.", "The remaining notes are on the crystal's structure and ground state.", "The magnetic order is undecided, since the lowest states are too close to rank with confidence."]}, "run_times": {"this_property": ["r²SCAN single point (18 atoms, 80 k-points, spin-polarised, light settings): 36 s on 4 vCPUs (Intel Xeon).", "r²SCAN single point with exchange couplings (18 atoms, 324 k-points, spin-polarised): 80 min on 16 vCPUs (Intel Xeon).", "UppASD, classical Heisenberg Monte Carlo temperature scan with the model's ground state and spin waves (4 spins and 280 couplings per cell, supercells of some thousands of spins): 18 s on 16 vCPUs (Intel Xeon).", "Together these used 21 vCPU-hours."]}}